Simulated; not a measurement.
{"formula": "NiCr2O4", "space_group": "Ima2", "property": "vacancy", "of": {"defect": "O vacancy", "site": ["O", "8c", 0.0291, 0.7428, 0.9958], "charge": 0}, "method": {"name": "r²SCAN+U (U = 2.4 eV on Ni and 1 eV on Cr) supercell, relaxed in a fixed cell", "program": "dft", "known_error": ""}, "notes": ["It is in an antiferromagnetic supercell of 112 atoms that repeats every 11.7 Å.", "With a U, the energy of elemental O has a shift that is fitted to measured formation enthalpies.", "In the compound the chemical potential of O is at most its element's, and wherever it is lower, the vacancy costs less by as much.", "Only the neutral defect was calculated, though in a crystal with a gap a charged one may cost less.", "An element's sites are numbered in the order in which the structure lists them.", "The remaining notes are on the crystal's structure and ground state.", "In our tests on oxides, the gap in r²SCAN with a U missed measured ones by 0.5 eV on average, and was about as often too wide as too narrow.", "r²SCAN+U can choose the wrong magnetic order, or give one to a crystal that really has none.", "With a U, an order of the d orbitals can distort a crystal far more than it really does."], "caution": "Some of these results are doubtful; see the notes after them.", "structure": {"cell": {"a": 6.063, "b": 8.172, "c": 5.83}, "sites": [["Ni", "4b", 0.25, 0.1336, 0], ["Cr", "4a", 0, 0, 0.4994], ["Cr", "4b", 0.25, 0.7484, 0.2444], ["O", "4b", 0.25, 0.5045, 0.224], ["O", "4b", 0.25, 0.5085, 0.7734], ["O", "8c", 0.0291, 0.7428, 0.9958]], "relaxed_in": "r²SCAN+U (U = 2.4 eV on Ni and 1 eV on Cr)", "starting_structure": "a measured one from the Crystallography Open Database"}, "values": {"formation_energy_with_its_atom_put_in_its_element_eV": 5.38, "element_as": "O₂'s fitted energy", "change_of_net_moment_muB": 0.0}, "ground_state": {"method": "r²SCAN+U", "program": "dft", "energy_above_hull_meV_per_atom": 22, "magnetic_order": "antiferromagnetic", "kind_of_order_is_decided_in_this_method": false}, "notes_on_the_results": {"notes": ["Of the sites that DFT relaxed, the cheapest is O3.", "Relaxing moves the nearest atoms: 1 Ni by 0.16 Å inwards; 3 Cr by 0.05 Å inwards on average.", "The crystal's gap in r²SCAN+U is 2.33 eV, and the vacancy leaves 1.0 electrons in it, about 0.4 eV above the valence band. Its empty levels lie down to about 0.3 eV under the conduction band, and further filled levels lie up to about 0.2 eV above the valence band.", "Taken as a simple anion's, the vacancy frees two electrons. A U can hold them on single atoms, so relaxations were started with them on chosen atoms, and with none chosen. In the lowest, no single atom with a U takes up much of them. Every start ended in that state. Other placements may be lower.", "A learned potential (PET-OMat) gave DFT its first guesses, and found no other low minimum by pushing the atoms around this vacancy. Also relaxed: O1, 0.24 eV higher (its largest move is Ni's 0.19 Å and its highest filled level lies about 0.4 eV above the valence band); O2, 0.40 eV higher (its largest move is Ni's 0.28 Å and its highest filled level lies about 0.6 eV above the valence band).", "The remaining notes are on the crystal's structure and ground state.", "The crystal's structure is within 0.1 Å of space group Imma.", "The crystal's relaxation began in space group Fd-3m with 14 atoms in the primitive cell, and didn't keep that symmetry.", "The magnetic order is undecided, since the lowest states are too close to rank with confidence.", "In rougher runs, whose k-points may differ, another magnetic order lies only 0.7 meV per Ni or Cr atom above the one that is given, and has a gap in r²SCAN+U that is about 0.5 eV narrower."]}, "run_times": {"this_property": ["The learned potential PET-OMat, relaxations of a supercell with a vacancy (111 atoms, 3 defect positions): 86 s on 16 vCPUs (AMD EPYC).", "r²SCAN+U single point, 5 runs (spin-polarised): from 17 s (28 atoms, 64 k-points) to 5.1 min (111 atoms, 16 k-points) on 16 vCPUs, summing to 12 min.", "r²SCAN+U single point (28 atoms, 32 k-points, spin-polarised): 30 s on 4 vCPUs (Intel Xeon).", "r²SCAN+U relaxation in a fixed cell, 10 runs (8 k-points, spin-polarised): from 2.7 min to 8.0 min (both of those: 111 atoms, 5 steps) on 16 vCPUs, summing to 59 min.", "Together these used 19 vCPU-hours.", "Its runs, timed or not, include those on the perfect crystal, but not any shared ones behind its element's energy."]}}